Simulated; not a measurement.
{"formula": "La2PdPt4Si3", "space_group": "P-4m2", "property": "electric field gradients and quadrupole couplings", "method": {"name": "r²SCAN", "program": "our DFT code", "known_error": "In our tests on 74 crystals, 83 quadrupole couplings of various elements lay typically 10% from the measured ones, and within 25% four times in five, though small ones can be far off."}, "notes": ["The gradients are for atoms at rest. Vzz is the tensor's principal value of largest size. A coupling is the size of eQVzz/h, for the isotope's tabulated quadrupole moment Q (Stone, IAEA, INDC(NDS)-0833, 2021). A site's number counts its element's sites in the structure's order. The gradients are calculated with harder PAW data than usual, which can change the gradients at elements other than Pt by about a tenth.", "Spin–orbit coupling is left out, which can move the gradients at and beside Pt. In our tests it moved some heavy elements' by next to nothing, and Bi's in Bi₂Se₃ by over half."], "caution": "Some of these results are doubtful; see the notes after them.", "values": {"sites": {"La": {"Vzz_1e21_V_per_m2": 5.11, "asymmetry": 0.7, "isotope": "139La", "quadrupole_coupling_size_MHz": 25.4, "highest_NQR_line_MHz": 5.17}, "Pd": {"Vzz_1e21_V_per_m2": 2.51, "asymmetry": 0.0, "isotope": "105Pd", "quadrupole_coupling_size_MHz": 40.1, "highest_NQR_line_MHz": 12.0}, "Si1": {"Vzz_1e21_V_per_m2": -1.18, "asymmetry": 0.0}, "Si2": {"Vzz_1e21_V_per_m2": -1.63, "asymmetry": 0.17}}}, "structure": {"cell": {"a": 4.272, "c": 10.264}, "sites": [["La", "2g", 0, 0.5, 0.2414], ["Pd", "1a", 0, 0, 0], ["Pt", "1c", 0.5, 0.5, 0.5], ["Pt", "1d", 0, 0, 0.5], ["Pt", "2g", 0, 0.5, 0.8519], ["Si", "1b", 0.5, 0.5, 0], ["Si", "2g", 0, 0.5, 0.6227]], "relaxed_in": "r²SCAN", "starting_structure": "a calculated one from the Alexandria database"}, "ground_state": {"method": "r²SCAN", "program": "our DFT code", "energy_above_hull_meV_per_atom": 80, "magnetic_order": "none"}, "notes_on_the_results": {"notes": ["At Pt1, a coarser mesh of k-points changes the gradient by 14%.", "By Löwdin's projections, Pt1's d orbitals hold 8.98 electrons, and dxy + dx²−y² − (dxz + dyz)/2 − dz² is −0.04, with z along the axis of Vzz; Pt2's d orbitals hold 8.98 electrons, and dxy + dx²−y² − (dxz + dyz)/2 − dz² is −0.02, with z along the axis of Vzz; Pt3's d orbitals hold 8.97 electrons, and dxy + dx²−y² − (dxz + dyz)/2 − dz² is −0.09, with z along the axis of Vzz. These counts move charge from anions to cations, so they compare only between sites with like neighbours, and to about 0.03 electron. A positive imbalance makes Vzz more positive, but uneven p orbitals, which aren't counted, often outweigh it.", "The gradient at Pd, Pt1, Pt2 and Pt3 is what is left of large parts that cancel. In our repeats of gradients over 0.3 × 10²¹ V/m² that passed our other checks, our DFT code's and VASP's sizes differed by over a quarter at 3 of 36 sites of Pd and 12 of 55 of Pt.", "At La, Pd, Si1 and Si2, a coarser mesh of k-points may change the gradient by up to a quarter, or by 0.04 × 10²¹ V/m² where it is small."]}, "run_times": {"this_property": ["Our DFT code, r²SCAN single point with electric field gradients (10 atoms, 2,250 k-points, 800 eV cutoff): 2.7 min on 16 vCPUs (Intel Xeon).", "Our DFT code, r²SCAN single point with electric field gradients (10 atoms, 968 k-points, 800 eV cutoff): 3.8 min on 4 vCPUs (Intel Xeon).", "Our DFT code, r²SCAN single point (10 atoms, 486 k-points): 71 s on 4 vCPUs (Intel Xeon).", "Together these used 64 vCPU-minutes."]}}